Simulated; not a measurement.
{"formula": "Ti3AlN", "space_group": "Pm-3m", "property": "orbital make-up of the electronic states", "method": {"name": "r²SCAN, with Löwdin's projections of the states", "program": "our DFT code", "known_error": "In our tests on 61 crystals, our DFT code and VASP agreed within 0.05 eV on a centre and 1 point on a share nine times in ten, but another choice of orbitals often changes a share by 10 to 60% of itself, and typically moves a centre by 0.1 eV, or by 0.3 for an early metal's d and 0.7 for a metal's p."}, "notes": ["Our DFT code projects the states on free atoms' orbitals, made orthogonal by Löwdin's method, and our own script averages over energy, so counts and shares are approximate.", "A shell's centre is the mean energy of the middle 80% of its filled states, over all its element's atoms, and its marks are the means around their 10% and 90% points. Its count includes its share of the bonds, so a formally empty shell has one too.", "What a shell has below the lowest energy that is counted, as in the 2s bands of N, O and F, is left out, so its count can be short.", "Energies are from the Fermi level, and states are counted down to −12 eV. A shell may have gaps between its marks, so its centre is a mean and needn't be a level. Weight in a distant band can pull a mark far out, and the centre too.", "Densities of states are of both spins, and are converged to about 5%, except beside narrow peaks and in dips. Those at the Fermi level are averaged over about 0.1 eV, so beside a steep edge they take in its tail.", "The rest of the states lies in shells that aren't named, such as most elements' outer s, or in no orbital, as between the atoms. Most metals' empty p shells aren't projected on, so their neighbours' counts and shares take in part of that weight.", "The remaining notes are on the crystal's structure and ground state.", "A real form can lie above another if it is made at high pressure or temperature. DFT can also misrank two forms, as r²SCAN puts rutile above anatase, and hcp Co above bcc."], "structure": {"cell": {"a": 4.111}, "sites": [["Ti", "3c", 0, 0.5, 0.5], ["Al", "1a", 0, 0, 0], ["N", "1b", 0.5, 0.5, 0.5]], "relaxed_in": "r²SCAN", "starting_structure": "a calculated one from the Materials Project"}, "values": {"filled_shells": {"Ti 3d": {"electrons_per_atom": 2.8, "centre_eV": -2.22, "lower_mark_eV": -5.9, "upper_mark_eV": -0.3}, "Al 3p": {"electrons_per_atom": 2.6, "centre_eV": -2.72, "lower_mark_eV": -5.0, "upper_mark_eV": -2.0}, "N 2p": {"electrons_per_atom": 4.1, "centre_eV": -5.62, "lower_mark_eV": -7.0, "upper_mark_eV": -4.3}}, "states_at_the_fermi_level_per_eV_per_atom": 0.78, "mean_states_per_eV_per_atom_in_ranges_from_the_fermi_level": {"−1.5 to 0 eV": 0.49, "−0.3 to 0 eV": 0.7, "0 to 0.3 eV": 1.24, "0 to 1.5 eV": 0.95}, "shares_at_the_fermi_level_percent": {"Ti 3d": 87, "Al 3p": 3, "N 2p": 2, "the rest": 8}, "states_at_the_fermi_level_per_eV_per_atom_of_its_element": {"Ti 3d": 1.13, "Al 3p": 0.11, "N 2p": 0.083}}, "ground_state": {"method": "r²SCAN", "program": "our DFT code", "energy_above_hull_meV_per_atom": 55, "magnetic_order": "none"}, "notes_on_the_results": {"notes": ["Within 1.5 eV of the Fermi level the density of states, per eV and atom and averaged over about 0.1 eV, is highest (1.72) at +0.30 eV. It stays above half of that from +0.08 to +0.62 eV. Within 1.5 eV of the Fermi level it is lowest (0.25) at the lower end of that range.", "The remaining notes are on the crystal's structure and ground state.", "The crystal lies 55 meV per atom above another structure of this formula, one built by analogy with a form of Hf₃AlN, in space group Cmcm."]}, "run_times": {"this_property": ["Our DFT code, r²SCAN single point with density of states (5 atoms, 9×9×9 k-mesh, 16×16×16 k-mesh for the density of states): 10 s on 4 vCPUs (Intel Xeon)."]}}